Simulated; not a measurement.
{"material": "amorphous Ga₀.₅Si₀.₅O₁.₂₇N₀.₃₂ on 4H-SiC", "family": "amorphous insulators on GaN and silicon carbide", "design": {"channel": "4H-SiC", "host": "Si", "guest": "Ga", "share": 0.5, "nitrogen": 0.2}, "what": "one periodic stack of amorphous Ga₀.₅Si₀.₅O₁.₂₇N₀.₃₂ and 4H-SiC(0001), with two interfaces", "formula": "Ga22C120H24N16O65Si142", "method": "Quenched from the melt with the learned potential PET-MAD, and partly relaxed in r²SCAN with the channel's inner planes held. The barriers use this stack's line-up, HSE06 edges for the channel, and dielectric-dependent PBE0 edges for the vibrating glass. The channel is two mirrored halves, whose backs are capped with hydrogen and face each other across a gap.", "check_against_measurements": {"summary": "Barriers for holes were compared with 18 photoemission values from three groups, mostly of simple oxides on GaN. A change of insulator within one group's values was 0.63 eV off, against 1.03 eV for predicting no change, but among the metal oxides alone it was hardly better than predicting no change. Barriers for electrons failed the same check (1.6 eV off, no better than no change), and oxynitrides, the interface's own dipole and the other properties are unchecked.", "properties": {"barrier for holes": {"bar": "missed, with an error in a change of 0.63 eV, where 0.5 was allowed and predicting no change gives 1.03", "least_change_taken_as_resolved": "0.65 eV"}}, "failed": {"barrier for electrons": "an error in a change of 1.63 eV, against a bar of 0.50 and 1.60 for predicting no change"}}, "known_limit": "Against 12 measured cases on GaN and SiC, ten of this method's conduction edges were within about 0.8 eV, as often high as low. MgO's was about 3 eV too low, and that of an oxide of Al and Ti 1.5 eV too high. So a change in the barrier for electrons between insulators was no better than predicting none.", "caveats": ["By our own rule, a cell is partly crystallised if its cations' strongest Bragg peak is over half a perfect crystal's. Glassy ones have 0.15 to 0.4 of it, and some lie between.", "The hybrid's gaps of these glasses can miss those of real films by about 2 eV either way. Silica's is 9.9 eV against a measured 8.9 (Afanas'ev and Stesmans, 2000), and MgO's barriers on GaN are 2.3 eV for holes and 0.1 for electrons, against a measured 1.2 and 2.8 (Supardan and colleagues, 2019)."], "against_photoemission": "This very pair wasn't compared. In the check's SiO₂ on 4H-SiC, the insulator's conduction edge over the channel's valence edge is 0.13 eV above one group's measured value, and the barrier for holes is 0.88 eV above one group's measured value. Nitrogen moves the valence edge, and this design may miss by another amount.", "quench_ps": 13.8, "partly_crystallised": false, "strongest_bragg_peak_of_the_cations": 0.191, "barriers_ev": {"electrons": -0.668, "holes": 3.006}, "r2scan_gap_at_one_k_point_ev": 1.271, "largest_force_left_ev_angstrom": 0.09, "structure_from_learned_potential": {"lattice_angstrom": [[9.228, 5.328, 0.0], [-9.228, 5.328, 0.0], [0.0, 0.0, 47.108]], "sites_fractional": [["Si", 0.9993, 0.4971, 0.5824], ["Si", 0.1684, 0.8348, 0.582], ["Si", 0.0053, 0.0076, 0.5814], ["Si", 0.1641, 0.3407, 0.581], ["Si", 0.3346, 0.6741, 0.5808], ["Si", 0.3344, 0.1699, 0.5813], ["Si", 0.4943, 0.4993, 0.5804], ["Si", 0.6697, 0.8374, 0.5812], ["Si", 0.4987, 0.0021, 0.5818], ["Si", 0.6646, 0.3385, 0.5846], ["Si", 0.8322, 0.672, 0.5826], ["Si", 0.8347, 0.1706, 0.5805], ["C", 0.164, 0.6674, 0.5682], ["C", 0.3324, 0.0023, 0.5681], ["C", 0.1693, 0.1741, 0.5686], ["C", 0.3311, 0.5052, 0.5676], ["C", 0.5039, 0.8389, 0.5679], ["C", 0.5015, 0.3353, 0.5679], ["C", 0.6654, 0.6681, 0.5684], ["C", 0.8361, 0.0033, 0.5681], ["C", 0.6657, 0.1712, 0.5699], ["C", 0.833, 0.5035, 0.5705], ["C", 0.0014, 0.837, 0.5694], ["C", 0.9989, 0.3348, 0.5666], ["Si", 0.1657, 0.6663, 0.5284], ["Si", 0.3332, 0.0003, 0.5283], ["Si", 0.1672, 0.1682, 0.5283], ["Si", 0.3326, 0.5008, 0.528], ["Si", 0.5008, 0.8343, 0.5281], ["Si", 0.5008, 0.3334, 0.5283], ["Si", 0.6664, 0.6667, 0.5283], ["Si", 0.8339, 0.0005, 0.5282], ["Si", 0.666, 0.1678, 0.5289], ["Si", 0.8329, 0.5004, 0.5292], ["Si", 0.0003, 0.8337, 0.5287], ["Si", 0.0001, 0.3338, 0.5276], ["C", 0.1667, 0.5, 0.515], ["C", 0.3333, 0.8333, 0.515], ["C", 0.1667, 1.0, 0.515], ["C", 0.3333, 0.3333, 0.515], ["C", 0.5, 0.6667, 0.515], ["C", 0.5, 0.1667, 0.515], ["C", 0.6667, 0.5, 0.515], ["C", 0.8333, 0.8333, 0.515], ["C", 0.6667, 1.0, 0.515], ["C", 0.8333, 0.3333, 0.515], ["C", 0.0, 0.6667, 0.515], ["C", 0.0, 0.1667, 0.515], ["Si", 0.1667, 0.5, 0.4748], ["Si", 0.3333, 0.8333, 0.4748], ["Si", 0.1667, 1.0, 0.4748], ["Si", 0.3333, 0.3333, 0.4748], ["Si", 0.5, 0.6667, 0.4748], ["Si", 0.5, 0.1667, 0.4748], ["Si", 0.6667, 0.5, 0.4748], ["Si", 0.8333, 0.8333, 0.4748], ["Si", 0.6667, 1.0, 0.4748], ["Si", 0.8333, 0.3333, 0.4748], ["Si", 0.0, 0.6667, 0.4748], ["Si", 0.0, 0.1667, 0.4748], ["C", 0.1667, 0.6667, 0.4614], ["C", 0.3333, 0.0, 0.4614], ["C", 0.1667, 0.1667, 0.4614], ["C", 0.3333, 0.5, 0.4614], ["C", 0.5, 0.8333, 0.4614], ["C", 0.5, 0.3333, 0.4614], ["C", 0.6667, 0.6667, 0.4614], ["C", 0.8333, 0.0, 0.4614], ["C", 0.6667, 0.1667, 0.4614], ["C", 0.8333, 0.5, 0.4614], ["C", 0.0, 0.8333, 0.4614], ["C", 0.0, 0.3333, 0.4614], ["Si", 0.1667, 0.6667, 0.4214], ["Si", 0.3333, 0.0, 0.4214], ["Si", 0.1667, 0.1667, 0.4214], ["Si", 0.3333, 0.5, 0.4214], ["Si", 0.5, 0.8333, 0.4214], ["Si", 0.5, 0.3333, 0.4214], ["Si", 0.6667, 0.6667, 0.4214], ["Si", 0.8333, 0.0, 0.4214], ["Si", 0.6667, 0.1667, 0.4214], ["Si", 0.8333, 0.5, 0.4214], ["Si", 0.0, 0.8333, 0.4214], ["Si", 0.0, 0.3333, 0.4214], ["C", 1.0, 0.5, 0.4081], ["C", 0.1667, 0.8333, 0.4081], ["C", 0.0, 0.0, 0.4081], ["C", 0.1667, 0.3333, 0.4081], ["C", 0.3333, 0.6667, 0.4081], ["C", 0.3333, 0.1667, 0.4081], ["C", 0.5, 0.5, 0.4081], ["C", 0.6667, 0.8333, 0.4081], ["C", 0.5, 1.0, 0.4081], ["C", 0.6667, 0.3333, 0.4081], ["C", 0.8333, 0.6667, 0.4081], ["C", 0.8333, 0.1667, 0.4081], ["Si", 1.0, 0.5, 0.3679], ["Si", 0.1667, 0.8333, 0.3679], ["Si", 0.0, 0.0, 0.3679], ["Si", 0.1667, 0.3333, 0.3679], ["Si", 0.3333, 0.6667, 0.3679], ["Si", 0.3333, 0.1667, 0.3679], ["Si", 0.5, 0.5, 0.3679], ["Si", 0.6667, 0.8333, 0.3679], ["Si", 0.5, 1.0, 0.3679], ["Si", 0.6667, 0.3333, 0.3679], ["Si", 0.8333, 0.6667, 0.3679], ["Si", 0.8333, 0.1667, 0.3679], ["C", 0.1667, 0.6667, 0.3545], ["C", 0.3333, 0.0, 0.3545], ["C", 0.1667, 0.1667, 0.3545], ["C", 0.3333, 0.5, 0.3545], ["C", 0.5, 0.8333, 0.3545], ["C", 0.5, 0.3333, 0.3545], ["C", 0.6667, 0.6667, 0.3545], ["C", 0.8333, 0.0, 0.3545], ["C", 0.6667, 0.1667, 0.3545], ["C", 0.8333, 0.5, 0.3545], ["C", 0.0, 0.8333, 0.3545], ["C", 0.0, 0.3333, 0.3545], ["H", 0.1667, 0.6667, 0.3318], ["H", 0.3333, 0.0, 0.3318], ["H", 0.1667, 0.1667, 0.3318], ["H", 0.3333, 0.5, 0.3318], ["H", 0.5, 0.8333, 0.3318], ["H", 0.5, 0.3333, 0.3318], ["H", 0.6667, 0.6667, 0.3318], ["H", 0.8333, 0.0, 0.3318], ["H", 0.6667, 0.1667, 0.3318], ["H", 0.8333, 0.5, 0.3318], ["H", 0.0, 0.8333, 0.3318], ["H", 0.0, 0.3333, 0.3318], ["Si", 0.0013, 0.5028, 0.9975], ["Si", 0.1636, 0.8324, 0.0004], ["Si", 0.0073, 0.0058, 0.0], ["Si", 0.1663, 0.3334, 0.0007], ["Si", 0.3379, 0.6699, 0.9991], ["Si", 0.3347, 0.1701, 0.0018], ["Si", 0.4942, 0.499, 0.9996], ["Si", 0.6653, 0.8375, 0.002], ["Si", 0.5026, 0.0044, 0.9995], ["Si", 0.6665, 0.3304, 0.9977], ["Si", 0.8284, 0.6775, 0.9973], ["Si", 0.8369, 0.1675, 0.9997], ["C", 0.1686, 0.6679, 0.0123], ["C", 0.3326, 0.0003, 0.0129], ["C", 0.1681, 0.1698, 0.015], ["C", 0.3319, 0.5012, 0.0137], ["C", 0.4991, 0.8372, 0.0139], ["C", 0.5033, 0.3365, 0.0129], ["C", 0.6619, 0.6662, 0.013], ["C", 0.8374, 0.0013, 0.0135], ["C", 0.6692, 0.1686, 0.0134], ["C", 0.8326, 0.5051, 0.0097], ["C", 0.9987, 0.8347, 0.0135], ["C", 0.0013, 0.3376, 0.0129], ["Si", 0.1669, 0.6665, 0.0528], ["Si", 0.3331, 0.9997, 0.0533], ["Si", 0.1664, 0.167, 0.0541], ["Si", 0.333, 0.5002, 0.0535], ["Si", 0.4994, 0.8341, 0.0536], ["Si", 0.5012, 0.3343, 0.0531], ["Si", 0.6661, 0.6661, 0.0532], ["Si", 0.8345, 0.0004, 0.0534], ["Si", 0.6672, 0.1671, 0.0531], ["Si", 0.8331, 0.5011, 0.0518], ["Si", 0.9993, 0.8332, 0.0533], ["Si", 0.0002, 0.3345, 0.053], ["C", 0.1667, 0.5, 0.0667], ["C", 0.3333, 0.8333, 0.0667], ["C", 0.1667, 1.0, 0.0667], ["C", 0.3333, 0.3333, 0.0667], ["C", 0.5, 0.6667, 0.0667], ["C", 0.5, 0.1667, 0.0667], ["C", 0.6667, 0.5, 0.0667], ["C", 0.8333, 0.8333, 0.0667], ["C", 0.6667, 1.0, 0.0667], ["C", 0.8333, 0.3333, 0.0667], ["C", 0.0, 0.6667, 0.0667], ["C", 0.0, 0.1667, 0.0667], ["Si", 0.1667, 0.5, 0.1069], ["Si", 0.3333, 0.8333, 0.1069], ["Si", 0.1667, 1.0, 0.1069], ["Si", 0.3333, 0.3333, 0.1069], ["Si", 0.5, 0.6667, 0.1069], ["Si", 0.5, 0.1667, 0.1069], ["Si", 0.6667, 0.5, 0.1069], ["Si", 0.8333, 0.8333, 0.1069], ["Si", 0.6667, 1.0, 0.1069], ["Si", 0.8333, 0.3333, 0.1069], ["Si", 0.0, 0.6667, 0.1069], ["Si", 0.0, 0.1667, 0.1069], ["C", 0.1667, 0.6667, 0.1203], ["C", 0.3333, 0.0, 0.1203], ["C", 0.1667, 0.1667, 0.1203], ["C", 0.3333, 0.5, 0.1203], ["C", 0.5, 0.8333, 0.1203], ["C", 0.5, 0.3333, 0.1203], ["C", 0.6667, 0.6667, 0.1203], ["C", 0.8333, 0.0, 0.1203], ["C", 0.6667, 0.1667, 0.1203], ["C", 0.8333, 0.5, 0.1203], ["C", 0.0, 0.8333, 0.1203], ["C", 0.0, 0.3333, 0.1203], ["Si", 0.1667, 0.6667, 0.1604], ["Si", 0.3333, 0.0, 0.1604], ["Si", 0.1667, 0.1667, 0.1604], ["Si", 0.3333, 0.5, 0.1604], ["Si", 0.5, 0.8333, 0.1604], ["Si", 0.5, 0.3333, 0.1604], ["Si", 0.6667, 0.6667, 0.1604], ["Si", 0.8333, 0.0, 0.1604], ["Si", 0.6667, 0.1667, 0.1604], ["Si", 0.8333, 0.5, 0.1604], ["Si", 0.0, 0.8333, 0.1604], ["Si", 0.0, 0.3333, 0.1604], ["C", 1.0, 0.5, 0.1736], ["C", 0.1667, 0.8333, 0.1736], ["C", 0.0, 0.0, 0.1736], ["C", 0.1667, 0.3333, 0.1736], ["C", 0.3333, 0.6667, 0.1736], ["C", 0.3333, 0.1667, 0.1736], ["C", 0.5, 0.5, 0.1736], ["C", 0.6667, 0.8333, 0.1736], ["C", 0.5, 1.0, 0.1736], ["C", 0.6667, 0.3333, 0.1736], ["C", 0.8333, 0.6667, 0.1736], ["C", 0.8333, 0.1667, 0.1736], ["Si", 1.0, 0.5, 0.2138], ["Si", 0.1667, 0.8333, 0.2138], ["Si", 0.0, 0.0, 0.2138], ["Si", 0.1667, 0.3333, 0.2138], ["Si", 0.3333, 0.6667, 0.2138], ["Si", 0.3333, 0.1667, 0.2138], ["Si", 0.5, 0.5, 0.2138], ["Si", 0.6667, 0.8333, 0.2138], ["Si", 0.5, 1.0, 0.2138], ["Si", 0.6667, 0.3333, 0.2138], ["Si", 0.8333, 0.6667, 0.2138], ["Si", 0.8333, 0.1667, 0.2138], ["C", 0.1667, 0.6667, 0.2272], ["C", 0.3333, 0.0, 0.2272], ["C", 0.1667, 0.1667, 0.2272], ["C", 0.3333, 0.5, 0.2272], ["C", 0.5, 0.8333, 0.2272], ["C", 0.5, 0.3333, 0.2272], ["C", 0.6667, 0.6667, 0.2272], ["C", 0.8333, 0.0, 0.2272], ["C", 0.6667, 0.1667, 0.2272], ["C", 0.8333, 0.5, 0.2272], ["C", 0.0, 0.8333, 0.2272], ["C", 0.0, 0.3333, 0.2272], ["H", 0.1667, 0.6667, 0.2499], ["H", 0.3333, 0.0, 0.2499], ["H", 0.1667, 0.1667, 0.2499], ["H", 0.3333, 0.5, 0.2499], ["H", 0.5, 0.8333, 0.2499], ["H", 0.5, 0.3333, 0.2499], ["H", 0.6667, 0.6667, 0.2499], ["H", 0.8333, 0.0, 0.2499], ["H", 0.6667, 0.1667, 0.2499], ["H", 0.8333, 0.5, 0.2499], ["H", 0.0, 0.8333, 0.2499], ["H", 0.0, 0.3333, 0.2499], ["O", 0.1921, 0.8353, 0.6166], ["Si", 0.6628, 0.3429, 0.7204], ["O", 0.4277, 0.9292, 0.8187], ["N", 0.4332, 0.1348, 0.7754], ["O", 0.8491, 0.1668, 0.9664], ["Si", 0.584, 0.7871, 0.7773], ["Ga", 0.2849, 0.7181, 0.7481], ["O", 0.4566, 0.1561, 0.9241], ["O", 0.3094, 0.3315, 0.7721], ["N", 0.0477, 0.018, 0.9631], ["Ga", 0.5506, 0.0633, 0.7938], ["Si", 0.1939, 0.1813, 0.952], ["Si", 0.4242, 0.5841, 0.9423], ["O", 0.7474, 0.6777, 0.7082], ["N", 0.9582, 0.2907, 0.779], ["Ga", 0.5868, 0.5144, 0.6809], ["Ga", 0.341, 0.5299, 0.6322], ["O", 0.6935, 0.8445, 0.616], ["Ga", 0.6158, 0.7188, 0.8837], ["O", 0.0053, 0.1936, 0.6549], ["Si", 0.1276, 0.8247, 0.894], ["N", 0.6378, 0.3447, 0.6219], ["O", 0.4316, 0.7006, 0.7611], ["N", 0.339, 0.6878, 0.6169], ["O", 0.2497, 0.6223, 0.852], ["O", 0.988, 0.4635, 0.6163], ["O", 0.151, 0.3586, 0.6164], ["O", 0.9025, 0.3458, 0.6619], ["N", 0.6527, 0.9719, 0.7748], ["O", 0.6112, 0.4461, 0.7371], ["Ga", 0.0211, 0.0254, 0.8111], ["O", 0.0096, 0.5079, 0.9627], ["O", 0.3447, 0.1806, 0.6162], ["O", 0.0207, 0.828, 0.9176], ["O", 0.1716, 0.3115, 0.9658], ["O", 0.2165, 0.1276, 0.8119], ["O", 0.8197, 0.9365, 0.9234], ["Si", 0.8932, 0.2522, 0.8145], ["O", 0.3255, 0.8987, 0.7322], ["Ga", 0.8412, 0.1187, 0.9293], ["Ga", 0.1749, 0.3921, 0.7758], ["O", 0.0039, 0.2601, 0.9114], ["N", 0.5042, 0.3714, 0.8129], ["O", 0.519, 0.1793, 0.7198], ["Ga", 0.174, 0.6083, 0.9431], ["O", 0.5063, 0.0183, 0.9651], ["Si", 0.3803, 0.0786, 0.7408], ["O", 0.1384, 0.5458, 0.7627], ["O", 0.2549, 0.4533, 0.8145], ["O", 0.0473, 0.7521, 0.6921], ["Ga", 0.7569, 0.3684, 0.6522], ["Ga", 0.4598, 0.5256, 0.8186], ["O", 0.9934, 0.0449, 0.7701], ["Ga", 0.3144, 0.6633, 0.8903], ["Si", 0.0272, 0.059, 0.6491], ["Si", 0.6299, 0.6078, 0.7341], ["O", 0.654, 0.3031, 0.9633], ["O", 0.7464, 0.5109, 0.8456], ["Ga", 0.8751, 0.718, 0.8499], ["O", 0.9036, 0.1066, 0.8203], ["Ga", 0.9273, 0.8224, 0.6953], ["O", 0.4933, 0.799, 0.8749], ["N", 0.4648, 0.474, 0.6158], ["Ga", 0.1887, 0.183, 0.7028], ["Si", 0.757, 0.7684, 0.6367], ["O", 0.9692, 0.9879, 0.7164], ["Ga", 0.9275, 0.4469, 0.763], ["Si", 0.1696, 0.3283, 0.9034], ["Si", 0.4706, 0.3314, 0.6309], ["Si", 0.1668, 0.4495, 0.8438], ["Ga", 0.2308, 0.7972, 0.6942], ["N", 0.2361, 0.2178, 0.9162], ["O", 0.5359, 0.7253, 0.8114], ["O", 0.6521, 0.838, 0.9679], ["Si", 0.0577, 0.982, 0.7447], ["N", 0.2764, 0.5105, 0.9164], ["O", 0.1359, 0.8169, 0.9652], ["O", 0.8867, 0.8899, 0.6592], ["N", 0.8494, 0.5365, 0.7845], ["Si", 0.3082, 0.5172, 0.7022], ["O", 0.3459, 0.8543, 0.6641], ["Ga", 0.7091, 0.4179, 0.8094], ["N", 0.6821, 0.7099, 0.7642], ["O", 0.4367, 0.2508, 0.8746], ["O", 0.9225, 0.8252, 0.8139], ["O", 0.6871, 0.1404, 0.9204], ["O", 0.8491, 0.1825, 0.6146], ["O", 0.2668, 0.6443, 0.7108], ["O", 0.6336, 0.6626, 0.6576], ["O", 0.3311, 0.1826, 0.9674], ["O", 0.1969, 0.7243, 0.9082], ["O", 0.8281, 0.6917, 0.6176], ["O", 0.4476, 0.3418, 0.6648], ["Si", 0.9784, 0.3104, 0.6344], ["O", 0.0242, 0.0196, 0.6159], ["Ga", 0.8624, 0.7153, 0.7794], ["O", 0.4755, 0.4988, 0.9647], ["Si", 0.7269, 0.795, 0.9427], ["N", 0.5801, 0.6746, 0.9222], ["O", 0.3047, 0.5088, 0.6691], ["O", 0.0438, 0.7485, 0.8653], ["O", 0.9981, 0.3865, 0.8349], ["O", 0.4778, 0.9805, 0.6163], ["Si", 0.3579, 0.2333, 0.7925], ["Ga", 0.8461, 0.09, 0.7695], ["Ga", 0.4415, 0.7952, 0.8375], ["O", 0.1568, 0.0816, 0.6699], ["O", 0.8044, 0.349, 0.7331], ["O", 0.2538, 0.9894, 0.8889], ["N", 0.8347, 0.7326, 0.9613], ["O", 0.7271, 0.235, 0.8125], ["N", 0.2307, 0.0908, 0.7329], ["N", 0.3461, 0.664, 0.9627], ["Ga", 0.5503, 0.4077, 0.8562], ["O", 0.482, 0.5659, 0.7128], ["O", 0.7842, 0.8001, 0.8662], ["Si", 0.5836, 0.1564, 0.9428], ["O", 0.2049, 0.3552, 0.7152], ["Si", 0.3367, 0.8365, 0.6304], ["Si", 0.347, 0.1551, 0.9012], ["Si", 0.0112, 0.8496, 0.9512], ["O", 0.4981, 0.5499, 0.8581], ["O", 0.015, 0.8219, 0.7546], ["O", 0.6956, 0.4122, 0.6872], ["O", 0.1838, 0.3539, 0.8682]]}, "structure_after_r2scan": {"lattice_angstrom": [[9.228, 5.328, 0.0], [-9.228, 5.328, 0.0], [0.0, 0.0, 47.108]], "sites_fractional": [["Si", 0.9983, 0.4937, 0.5825], ["Si", 0.1686, 0.8319, 0.5822], ["Si", 0.0049, 0.0038, 0.5815], ["Si", 0.1634, 0.3367, 0.5808], ["Si", 0.3338, 0.6702, 0.581], ["Si", 0.334, 0.1665, 0.5813], ["Si", 0.4948, 0.4961, 0.5808], ["Si", 0.6696, 0.8337, 0.5815], ["Si", 0.4982, 0.9982, 0.5821], ["Si", 0.6646, 0.3349, 0.5843], ["Si", 0.8329, 0.6689, 0.5822], ["Si", 0.8342, 0.1668, 0.5806], ["C", 0.1636, 0.6642, 0.5685], ["C", 0.3326, 0.9997, 0.5683], ["C", 0.1688, 0.1707, 0.5687], ["C", 0.3313, 0.5019, 0.5679], ["C", 0.5036, 0.8355, 0.5682], ["C", 0.501, 0.3324, 0.568], ["C", 0.6652, 0.6651, 0.5685], ["C", 0.8355, 0.0001, 0.5685], ["C", 0.6653, 0.1675, 0.5701], ["C", 0.8331, 0.5007, 0.5705], ["C", 0.0019, 0.8344, 0.5694], ["C", 0.9983, 0.3318, 0.5668], ["Si", 0.1655, 0.6657, 0.5285], ["Si", 0.3332, 0.9999, 0.5284], ["Si", 0.1671, 0.1676, 0.5283], ["Si", 0.3326, 0.5005, 0.5281], ["Si", 0.5009, 0.8338, 0.5283], ["Si", 0.5008, 0.333, 0.5282], ["Si", 0.6662, 0.6662, 0.5284], ["Si", 0.8338, 0.9999, 0.5283], ["Si", 0.6658, 0.167, 0.5289], ["Si", 0.833, 0.4999, 0.5291], ["Si", 0.0006, 0.8333, 0.5287], ["Si", 0.0, 0.3333, 0.5277], ["C", 0.1667, 0.5, 0.515], ["C", 0.3333, 0.8333, 0.515], ["C", 0.1667, 1.0, 0.515], ["C", 0.3333, 0.3333, 0.515], ["C", 0.5, 0.6667, 0.515], ["C", 0.5, 0.1667, 0.515], ["C", 0.6667, 0.5, 0.515], ["C", 0.8333, 0.8333, 0.515], ["C", 0.6667, 1.0, 0.515], ["C", 0.8333, 0.3333, 0.515], ["C", 0.0, 0.6667, 0.515], ["C", 0.0, 0.1667, 0.515], ["Si", 0.1667, 0.5, 0.4748], ["Si", 0.3333, 0.8333, 0.4748], ["Si", 0.1667, 1.0, 0.4748], ["Si", 0.3333, 0.3333, 0.4748], ["Si", 0.5, 0.6667, 0.4748], ["Si", 0.5, 0.1667, 0.4748], ["Si", 0.6667, 0.5, 0.4748], ["Si", 0.8333, 0.8333, 0.4748], ["Si", 0.6667, 1.0, 0.4748], ["Si", 0.8333, 0.3333, 0.4748], ["Si", 0.0, 0.6667, 0.4748], ["Si", 0.0, 0.1667, 0.4748], ["C", 0.1667, 0.6667, 0.4614], ["C", 0.3333, 0.0, 0.4614], ["C", 0.1667, 0.1667, 0.4614], ["C", 0.3333, 0.5, 0.4614], ["C", 0.5, 0.8333, 0.4614], ["C", 0.5, 0.3333, 0.4614], ["C", 0.6667, 0.6667, 0.4614], ["C", 0.8333, 0.0, 0.4614], ["C", 0.6667, 0.1667, 0.4614], ["C", 0.8333, 0.5, 0.4614], ["C", 0.0, 0.8333, 0.4614], ["C", 0.0, 0.3333, 0.4614], ["Si", 0.1667, 0.6667, 0.4214], ["Si", 0.3333, 0.0, 0.4214], ["Si", 0.1667, 0.1667, 0.4214], ["Si", 0.3333, 0.5, 0.4214], ["Si", 0.5, 0.8333, 0.4214], ["Si", 0.5, 0.3333, 0.4214], ["Si", 0.6667, 0.6667, 0.4214], ["Si", 0.8333, 0.0, 0.4214], ["Si", 0.6667, 0.1667, 0.4214], ["Si", 0.8333, 0.5, 0.4214], ["Si", 0.0, 0.8333, 0.4214], ["Si", 0.0, 0.3333, 0.4214], ["C", 1.0, 0.5, 0.4081], ["C", 0.1667, 0.8333, 0.4081], ["C", 0.0, 0.0, 0.4081], ["C", 0.1667, 0.3333, 0.4081], ["C", 0.3333, 0.6667, 0.4081], ["C", 0.3333, 0.1667, 0.4081], ["C", 0.5, 0.5, 0.4081], ["C", 0.6667, 0.8333, 0.4081], ["C", 0.5, 1.0, 0.4081], ["C", 0.6667, 0.3333, 0.4081], ["C", 0.8333, 0.6667, 0.4081], ["C", 0.8333, 0.1667, 0.4081], ["Si", 1.0, 0.5, 0.3679], ["Si", 0.1667, 0.8333, 0.3679], ["Si", 0.0, 0.0, 0.3679], ["Si", 0.1667, 0.3333, 0.3679], ["Si", 0.3333, 0.6667, 0.3679], ["Si", 0.3333, 0.1667, 0.3679], ["Si", 0.5, 0.5, 0.3679], ["Si", 0.6667, 0.8333, 0.3679], ["Si", 0.5, 1.0, 0.3679], ["Si", 0.6667, 0.3333, 0.3679], ["Si", 0.8333, 0.6667, 0.3679], ["Si", 0.8333, 0.1667, 0.3679], ["C", 0.1667, 0.6667, 0.3545], ["C", 0.3333, 0.0, 0.3545], ["C", 0.1667, 0.1667, 0.3545], ["C", 0.3333, 0.5, 0.3545], ["C", 0.5, 0.8333, 0.3545], ["C", 0.5, 0.3333, 0.3545], ["C", 0.6667, 0.6667, 0.3545], ["C", 0.8333, 0.0, 0.3545], ["C", 0.6667, 0.1667, 0.3545], ["C", 0.8333, 0.5, 0.3545], ["C", 0.0, 0.8333, 0.3545], ["C", 0.0, 0.3333, 0.3545], ["H", 0.1667, 0.6667, 0.3318], ["H", 0.3333, 0.0, 0.3318], ["H", 0.1667, 0.1667, 0.3318], ["H", 0.3333, 0.5, 0.3318], ["H", 0.5, 0.8333, 0.3318], ["H", 0.5, 0.3333, 0.3318], ["H", 0.6667, 0.6667, 0.3318], ["H", 0.8333, 0.0, 0.3318], ["H", 0.6667, 0.1667, 0.3318], ["H", 0.8333, 0.5, 0.3318], ["H", 0.0, 0.8333, 0.3318], ["H", 0.0, 0.3333, 0.3318], ["Si", 0.9999, 0.4995, 0.9979], ["Si", 0.163, 0.8299, 0.0007], ["Si", 0.0056, 0.0023, 0.0004], ["Si", 0.1656, 0.3301, 0.0009], ["Si", 0.3368, 0.6666, 0.9994], ["Si", 0.3342, 0.1674, 0.0021], ["Si", 0.4939, 0.4966, 0.0002], ["Si", 0.6641, 0.8343, 0.002], ["Si", 0.5016, 0.002, 0.9998], ["Si", 0.6655, 0.3277, 0.9981], ["Si", 0.8274, 0.6738, 0.9979], ["Si", 0.8356, 0.1646, 0.9999], ["C", 0.1676, 0.6653, 0.0123], ["C", 0.3319, 0.9979, 0.0129], ["C", 0.1673, 0.167, 0.015], ["C", 0.3309, 0.4984, 0.0138], ["C", 0.4984, 0.8349, 0.0137], ["C", 0.5027, 0.3341, 0.013], ["C", 0.6614, 0.6641, 0.0133], ["C", 0.8357, 0.9984, 0.0135], ["C", 0.6686, 0.1662, 0.0135], ["C", 0.8316, 0.5022, 0.0098], ["C", 0.998, 0.832, 0.0137], ["C", 0.0004, 0.3346, 0.0128], ["Si", 0.1669, 0.6661, 0.0529], ["Si", 0.3329, 0.9992, 0.0533], ["Si", 0.1662, 0.1665, 0.0542], ["Si", 0.3326, 0.4997, 0.0535], ["Si", 0.4993, 0.8337, 0.0535], ["Si", 0.5011, 0.3339, 0.0532], ["Si", 0.666, 0.6656, 0.0533], ["Si", 0.8342, 0.9998, 0.0534], ["Si", 0.6671, 0.1667, 0.0532], ["Si", 0.8328, 0.5005, 0.052], ["Si", 0.9991, 0.8329, 0.0535], ["Si", 0.0002, 0.334, 0.053], ["C", 0.1667, 0.5, 0.0667], ["C", 0.3333, 0.8333, 0.0667], ["C", 0.1667, 1.0, 0.0667], ["C", 0.3333, 0.3333, 0.0667], ["C", 0.5, 0.6667, 0.0667], ["C", 0.5, 0.1667, 0.0667], ["C", 0.6667, 0.5, 0.0667], ["C", 0.8333, 0.8333, 0.0667], ["C", 0.6667, 1.0, 0.0667], ["C", 0.8333, 0.3333, 0.0667], ["C", 0.0, 0.6667, 0.0667], ["C", 0.0, 0.1667, 0.0667], ["Si", 0.1667, 0.5, 0.1069], ["Si", 0.3333, 0.8333, 0.1069], ["Si", 0.1667, 1.0, 0.1069], ["Si", 0.3333, 0.3333, 0.1069], ["Si", 0.5, 0.6667, 0.1069], ["Si", 0.5, 0.1667, 0.1069], ["Si", 0.6667, 0.5, 0.1069], ["Si", 0.8333, 0.8333, 0.1069], ["Si", 0.6667, 1.0, 0.1069], ["Si", 0.8333, 0.3333, 0.1069], ["Si", 0.0, 0.6667, 0.1069], ["Si", 0.0, 0.1667, 0.1069], ["C", 0.1667, 0.6667, 0.1203], ["C", 0.3333, 0.0, 0.1203], ["C", 0.1667, 0.1667, 0.1203], ["C", 0.3333, 0.5, 0.1203], ["C", 0.5, 0.8333, 0.1203], ["C", 0.5, 0.3333, 0.1203], ["C", 0.6667, 0.6667, 0.1203], ["C", 0.8333, 0.0, 0.1203], ["C", 0.6667, 0.1667, 0.1203], ["C", 0.8333, 0.5, 0.1203], ["C", 0.0, 0.8333, 0.1203], ["C", 0.0, 0.3333, 0.1203], ["Si", 0.1667, 0.6667, 0.1604], ["Si", 0.3333, 0.0, 0.1604], ["Si", 0.1667, 0.1667, 0.1604], ["Si", 0.3333, 0.5, 0.1604], ["Si", 0.5, 0.8333, 0.1604], ["Si", 0.5, 0.3333, 0.1604], ["Si", 0.6667, 0.6667, 0.1604], ["Si", 0.8333, 0.0, 0.1604], ["Si", 0.6667, 0.1667, 0.1604], ["Si", 0.8333, 0.5, 0.1604], ["Si", 0.0, 0.8333, 0.1604], ["Si", 0.0, 0.3333, 0.1604], ["C", 1.0, 0.5, 0.1736], ["C", 0.1667, 0.8333, 0.1736], ["C", 0.0, 0.0, 0.1736], ["C", 0.1667, 0.3333, 0.1736], ["C", 0.3333, 0.6667, 0.1736], ["C", 0.3333, 0.1667, 0.1736], ["C", 0.5, 0.5, 0.1736], ["C", 0.6667, 0.8333, 0.1736], ["C", 0.5, 1.0, 0.1736], ["C", 0.6667, 0.3333, 0.1736], ["C", 0.8333, 0.6667, 0.1736], ["C", 0.8333, 0.1667, 0.1736], ["Si", 1.0, 0.5, 0.2138], ["Si", 0.1667, 0.8333, 0.2138], ["Si", 0.0, 0.0, 0.2138], ["Si", 0.1667, 0.3333, 0.2138], ["Si", 0.3333, 0.6667, 0.2138], ["Si", 0.3333, 0.1667, 0.2138], ["Si", 0.5, 0.5, 0.2138], ["Si", 0.6667, 0.8333, 0.2138], ["Si", 0.5, 1.0, 0.2138], ["Si", 0.6667, 0.3333, 0.2138], ["Si", 0.8333, 0.6667, 0.2138], ["Si", 0.8333, 0.1667, 0.2138], ["C", 0.1667, 0.6667, 0.2272], ["C", 0.3333, 0.0, 0.2272], ["C", 0.1667, 0.1667, 0.2272], ["C", 0.3333, 0.5, 0.2272], ["C", 0.5, 0.8333, 0.2272], ["C", 0.5, 0.3333, 0.2272], ["C", 0.6667, 0.6667, 0.2272], ["C", 0.8333, 0.0, 0.2272], ["C", 0.6667, 0.1667, 0.2272], ["C", 0.8333, 0.5, 0.2272], ["C", 0.0, 0.8333, 0.2272], ["C", 0.0, 0.3333, 0.2272], ["H", 0.1667, 0.6667, 0.2499], ["H", 0.3333, 0.0, 0.2499], ["H", 0.1667, 0.1667, 0.2499], ["H", 0.3333, 0.5, 0.2499], ["H", 0.5, 0.8333, 0.2499], ["H", 0.5, 0.3333, 0.2499], ["H", 0.6667, 0.6667, 0.2499], ["H", 0.8333, 0.0, 0.2499], ["H", 0.6667, 0.1667, 0.2499], ["H", 0.8333, 0.5, 0.2499], ["H", 0.0, 0.8333, 0.2499], ["H", 0.0, 0.3333, 0.2499], ["O", 0.1922, 0.831, 0.6169], ["Si", 0.6603, 0.3196, 0.7201], ["O", 0.4249, 0.9051, 0.8178], ["N", 0.4307, 0.1123, 0.7755], ["O", 0.8479, 0.1616, 0.9665], ["Si", 0.5836, 0.7639, 0.7774], ["Ga", 0.2835, 0.6958, 0.7482], ["O", 0.4583, 0.1547, 0.9241], ["O", 0.3055, 0.308, 0.7727], ["N", 0.046, 0.0121, 0.9633], ["Ga", 0.5491, 0.04, 0.7934], ["Si", 0.1918, 0.1744, 0.9525], ["Si", 0.4225, 0.5772, 0.9428], ["O", 0.7491, 0.6507, 0.7085], ["N", 0.9568, 0.2676, 0.7792], ["Ga", 0.5943, 0.4998, 0.6809], ["Ga", 0.3399, 0.5231, 0.632], ["O", 0.6912, 0.835, 0.6166], ["Ga", 0.6127, 0.7014, 0.884], ["O", 0.0086, 0.1859, 0.655], ["Si", 0.1242, 0.8114, 0.8948], ["N", 0.6381, 0.3384, 0.6219], ["O", 0.429, 0.6781, 0.7618], ["N", 0.3369, 0.6814, 0.6175], ["O", 0.246, 0.6045, 0.8517], ["O", 0.9833, 0.4554, 0.6166], ["O", 0.1504, 0.3542, 0.6165], ["O", 0.9071, 0.339, 0.6622], ["N", 0.6531, 0.949, 0.7753], ["O", 0.6075, 0.4213, 0.7371], ["Ga", 0.0203, 0.0018, 0.8111], ["O", 0.0061, 0.5023, 0.9629], ["O", 0.3446, 0.1758, 0.6163], ["O", 0.0168, 0.8164, 0.918], ["O", 0.1709, 0.3062, 0.9659], ["O", 0.2152, 0.1053, 0.8123], ["O", 0.8146, 0.929, 0.9232], ["Si", 0.8911, 0.2285, 0.8146], ["O", 0.3235, 0.877, 0.733], ["Ga", 0.838, 0.1114, 0.9296], ["Ga", 0.1725, 0.37, 0.7764], ["O", 0.0015, 0.251, 0.9115], ["N", 0.5026, 0.3492, 0.8133], ["O", 0.5164, 0.1559, 0.7198], ["Ga", 0.1703, 0.5957, 0.9434], ["O", 0.5056, 0.0153, 0.9652], ["Si", 0.378, 0.0563, 0.7409], ["O", 0.1366, 0.5234, 0.7629], ["O", 0.2531, 0.4333, 0.8147], ["O", 0.0455, 0.7339, 0.693], ["Ga", 0.7626, 0.3598, 0.6507], ["Ga", 0.4582, 0.5029, 0.8188], ["O", 0.9938, 0.0221, 0.7703], ["Ga", 0.311, 0.6496, 0.8904], ["Si", 0.028, 0.0496, 0.6492], ["Si", 0.6298, 0.5849, 0.7343], ["O", 0.6535, 0.2999, 0.9636], ["O", 0.7454, 0.4899, 0.8457], ["Ga", 0.8728, 0.6975, 0.8502], ["O", 0.9025, 0.0835, 0.8202], ["Ga", 0.9231, 0.803, 0.6944], ["O", 0.4899, 0.7804, 0.8743], ["N", 0.4653, 0.4684, 0.6164], ["Ga", 0.2077, 0.1746, 0.7022], ["Si", 0.7579, 0.7593, 0.6364], ["O", 0.958, 0.9558, 0.7175], ["Ga", 0.9259, 0.4225, 0.7631], ["Si", 0.1672, 0.3168, 0.9039], ["Si", 0.4713, 0.3249, 0.6311], ["Si", 0.1644, 0.4314, 0.8437], ["Ga", 0.2288, 0.778, 0.6942], ["N", 0.233, 0.2068, 0.9165], ["O", 0.5341, 0.7021, 0.8114], ["O", 0.6483, 0.8294, 0.9678], ["Si", 0.0562, 0.9586, 0.7443], ["N", 0.2737, 0.4992, 0.9167], ["O", 0.1342, 0.813, 0.9656], ["O", 0.8877, 0.8801, 0.6592], ["N", 0.8499, 0.5133, 0.785], ["Si", 0.3132, 0.5026, 0.7021], ["O", 0.3448, 0.8452, 0.6645], ["Ga", 0.7069, 0.3954, 0.8095], ["N", 0.6815, 0.6858, 0.7646], ["O", 0.4249, 0.2318, 0.8736], ["O", 0.919, 0.8017, 0.814], ["O", 0.6868, 0.1378, 0.9206], ["O", 0.8488, 0.1757, 0.615], ["O", 0.2671, 0.6259, 0.7109], ["O", 0.6436, 0.6515, 0.6586], ["O", 0.3299, 0.1778, 0.9676], ["O", 0.1925, 0.7099, 0.9082], ["O", 0.8298, 0.685, 0.6173], ["O", 0.4475, 0.33, 0.6653], ["Si", 0.9803, 0.3025, 0.6343], ["O", 0.0238, 0.0123, 0.6161], ["Ga", 0.8651, 0.6929, 0.7794], ["O", 0.4752, 0.4946, 0.9653], ["Si", 0.725, 0.7876, 0.9429], ["N", 0.5776, 0.6653, 0.9224], ["O", 0.3106, 0.4984, 0.6691], ["O", 0.0424, 0.7349, 0.8659], ["O", 0.9955, 0.3649, 0.8346], ["O", 0.4771, 0.9748, 0.6167], ["Si", 0.3563, 0.2108, 0.7928], ["Ga", 0.8463, 0.0668, 0.7695], ["Ga", 0.437, 0.7717, 0.837], ["O", 0.1554, 0.0669, 0.6703], ["O", 0.799, 0.3229, 0.7338], ["O", 0.2523, 0.9755, 0.8902], ["N", 0.8332, 0.7281, 0.9617], ["O", 0.7255, 0.2115, 0.8125], ["N", 0.2294, 0.0697, 0.7324], ["N", 0.3428, 0.6562, 0.9626], ["Ga", 0.5501, 0.3888, 0.8568], ["O", 0.4849, 0.5508, 0.7133], ["O", 0.7802, 0.7784, 0.8662], ["Si", 0.5834, 0.1536, 0.9432], ["O", 0.2126, 0.3402, 0.715], ["Si", 0.336, 0.8309, 0.6305], ["Si", 0.3427, 0.1431, 0.9016], ["Si", 0.0091, 0.8436, 0.9515], ["O", 0.4974, 0.5305, 0.8581], ["O", 0.0216, 0.8032, 0.756], ["O", 0.6946, 0.3891, 0.6872], ["O", 0.1816, 0.3391, 0.8686]]}, "definitions": "The barrier for holes is the channel's valence edge less the insulator's, and that for electrons is the insulator's conduction edge less the channel's. By our own rule, the glass's valence edge passes over one filled level for every 20 anions, which in oxides usually puts it 0.2 to 0.7 eV under the highest, and with nitrogen can put it further. Its conduction edge passes over up to as many empty levels that are spread over fewer than ten atoms.", "run_times": ["r²SCAN and HSE06 on the channel's crystal (8 atoms): 8 s on 16 vCPUs (Intel Xeon).", "melt, quench and vibrations of the glass with PET-MAD, 6 runs (124 atoms): 2,736 to 2,881 s each on 4 vCPUs (AMD EPYC).", "r²SCAN relaxation of the glass in the DFT code, 6 runs (124 atoms): 181 to 473 s each on 16 vCPUs (AMD EPYC, Intel Xeon).", "levels of the glass in the DFT code, once with HSE06 and twice with dielectric-dependent PBE0, 6 runs (124 atoms): 323 to 810 s each on 16 vCPUs (AMD EPYC, Intel Xeon).", "melt and quench of the insulator on the channel with PET-MAD, 10 runs (293 atoms): 698 to 1,502 s each on 16 vCPUs (AMD EPYC, Intel Xeon).", "r²SCAN relaxation of the stack in the DFT code, 10 runs (389 atoms): 133 to 384 s each on 16 vCPUs (AMD EPYC, Intel Xeon)."]}